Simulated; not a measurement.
{"formula": "CsCd(SCN)3", "space_group": "P2_1/c", "property": "Bader charges", "method": {"name": "r²SCAN, with Bader's analysis of the density", "program": "our DFT code", "known_error": "In our tests on over 100 crystals, our DFT code's and VASP's mean charges of an element differed by 0.01 e in the median, and by about 0.3 e at most, in perchlorates, where our DFT code's match a calculation with all the electrons."}, "notes": ["Sites are numbered by element in the order of the structure's list, and are given only where an element's atoms differ by 0.05 e or more.", "A Bader charge is not an oxidation state: in a salt it's usually smaller, and in an alloy it also counts how the atoms share the space.", "Our own script averages the atoms' charges, and gives any maximum of the density on a bond between two like atoms of a non-metal or metalloid to those atoms.", "The remaining notes are on the crystal's structure and ground state.", "The gap in r²SCAN is typically 20 to 30% too narrow, by our tests."], "structure": {"cell": {"a": 10.97, "b": 7.188, "c": 16.677, "beta": 131.17}, "sites": [["Cs", "4e", 0.1765, 0.0223, 0.6916], ["Cd", "2a", 0, 0, 0], ["Cd", "2d", 0.5, 0, 0.5], ["C", "4e", 0.1479, 0.5398, 0.7487], ["C", "4e", 0.2471, 0.221, 0.0015], ["C", "4e", 0.3225, 0.7201, 0.0908], ["N", "4e", 0.1174, 0.0334, 0.1745], ["N", "4e", 0.15, 0.2466, 0.5092], ["N", "4e", 0.1943, 0.7142, 0.546], ["S", "4e", 0.1905, 0.644, 0.8514], ["S", "4e", 0.3796, 0.1656, 0.9903], ["S", "4e", 0.5, 0.1225, 0.3415]], "relaxed_in": "r²SCAN", "starting_structure": "a measured one from the Crystallography Open Database"}, "values": {"mean_charges_e": {"Cs": 0.89, "Cd": 1.22, "C": 0.55, "N": -1.41, "S": 0.16}, "charges_of_unlike_sites_e": {"Cd1": 1.41, "Cd2": 1.03}, "mean_basin_volumes_Å3": {"Cs": 39.3, "Cd": 16.1, "C": 11.5, "N": 20.0, "S": 30.9}}, "ground_state": {"method": "r²SCAN", "program": "our DFT code", "energy_above_hull_meV_per_atom": 199, "magnetic_order": "none"}, "run_times": {"this_property": ["Our DFT code, r²SCAN single point with Bader charges (44 atoms, 48 k-points): 93 s on 16 vCPUs (Intel Xeon)."]}}